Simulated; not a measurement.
{"formula": "Li2O2", "space_group": "P-6m2", "property": "large polarons", "method": {"name": "r²SCAN, by Fröhlich's model and Feynman's solution of it, from the band masses, the Born charges and the vibrations at Γ", "program": "dft", "known_error": "In our tests on six simple semiconductors and halides, the electrons' coupling lay within 20% of the value that follows from measurements in five (listed by Devreese, arXiv:cond-mat/0004497) and was half of it in CuCl (whose measured phonon we took from memory), and holes, edges of d or f bands and compounds of Pb, Bi or Po weren't tested."}, "notes": ["Masses are in electron masses, at the polar phonons' energy from each band edge, and α is the Fröhlich coupling. The model leaves out short-range forces, which can trap a carrier whatever its α.", "The remaining notes are on the crystal's structure and ground state.", "The gap in r²SCAN is typically 20 to 30% too narrow, by our tests."], "caution": "Some of these results are doubtful; see the notes after them.", "structure": {"cell": {"a": 3.096, "c": 3.94}, "sites": [["Li", "1a", 0, 0, 0], ["Li", "1d", "1/3", "2/3", 0.5], ["O", "2i", "2/3", "1/3", 0.1934]], "relaxed_in": "r²SCAN", "starting_structure": "a calculated one from the Alexandria database"}, "values": {"electron_frohlich_coupling": 3.97, "electron_polaron_binding_meV": 303, "electron_polaron_mass_m_e": null, "hole_frohlich_coupling": 5.52, "hole_polaron_binding_meV": null, "hole_polaron_mass_m_e": null, "mean_longitudinal_polar_phonon_meV": 71}, "ground_state": {"method": "r²SCAN", "program": "dft", "energy_above_hull_meV_per_atom": 31, "magnetic_order": "none"}, "notes_on_the_results": {"notes": ["ε∞ is 2.74 and ε₀ is 9.43, and 1/ε∞ − 1/ε₀, as a mean over directions, is 0.260. The longitudinal polar modes that screen most lie between 48 and 88 meV.", "Electrons, at A: the conductivity mass is 0.68, and α uses ⟨√m⟩² = 1.1. Summed over the polar modes, α is 3.97, and with a mean phonon of 72 meV the length √(ħ/2mω) is 6.8 Å. The polaron is bound by 303 meV, and its mass is 4.9. With the band's anisotropy, the coupling is taken to add to the polaron's mass as α = 6.07 would in a round band. By direction and band, the masses run from about 0.26 to 4.0 or more, so one mass stands for them only roughly. The polaron's mass counts as no value, since at so strong a coupling it rises steeply with any error in α, and the carrier may trap itself.", "Holes, at Γ: the conductivity mass is 2.7, and α uses ⟨√m⟩² = 2.3, over 2 bands. Summed over the polar modes, α is 5.52, and with a mean phonon of 71 meV the length √(ħ/2mω) is 4.8 Å. The polaron is bound by 431 meV, and its mass is 18. The bands' mixing, which is left out, would make the polaron heavier. By direction and band, the masses run from about 0.92 to 6.0 or more, so one mass stands for them only roughly. The polaron's binding and mass count as no value, since so strongly coupled a carrier may well trap itself and hop, which a large polaron's model doesn't describe.", "The remaining notes are on the crystal's structure and ground state.", "The crystal lies 31 meV per atom above another structure of this formula, one from the Materials Project in space group P6_3/mmc."]}, "run_times": {"this_property": ["r²SCAN DFPT Γ-point phonons, permittivity and Born charges with their ground state (4 atoms, 567 k-points, 800-point k-mesh for the field's response in a reduced basis): 30 s on 4 vCPUs (AMD EPYC).", "r²SCAN single point with band energies, 2 runs (4 atoms, 384 k-points, bands at 42 k-points): 1 to 2 s each on 4 vCPUs (AMD EPYC).", "Together these used 2.2 vCPU-minutes."]}}